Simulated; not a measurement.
{"formula": "BaLaAuTe2S", "space_group": "Cmcm", "property": "band gap under pressure", "method": {"name": "r²SCAN+rVV10, from cells of slightly less and more volume with the shape and atoms relaxed, at 0 K", "program": "dft", "known_error": "In our tests of r²SCAN on nine mostly stiff crystals without moments, the gap's dE/d ln V was on average 1.0 eV from the measured one and its dE/dP 7 meV per GPa, though a soft crystal's error per GPa can be many times that."}, "notes": ["The slopes leave out spin–orbit coupling, which can change them.", "The remaining notes are on the crystal's structure and ground state.", "Without spin–orbit coupling, a narrow gap in r²SCAN+rVV10 of a compound of Sb, Te, Hg or Tl can be too wide as well as too narrow."], "caution": "Some of these results are doubtful; see the notes after them.", "structure": {"cell": {"a": 4.458, "b": 14.866, "c": 10.985}, "sites": [["Ba", "4c", 0, 0.2761, 0.25], ["La", "4a", 0, 0, 0], ["Au", "4c", 0, 0.5256, 0.25], ["Te", "8f", 0, 0.3507, 0.5624], ["S", "4c", 0, 0.931, 0.25]], "relaxed_in": "r²SCAN+rVV10", "starting_structure": "a calculated one from the Open Quantum Materials Database"}, "values": {"gap_slope_with_pressure_meV_per_GPa": -23.7, "gap_slope_with_log_volume_eV": 1.12, "least_direct_gap_slope_with_log_volume_eV": 0.56, "hydrostatic_bulk_modulus_GPa": 47.3}, "ground_state": {"method": "r²SCAN+rVV10", "program": "dft", "energy_above_hull_meV_per_atom": 52, "band_gap_eV": 1.1, "band_gap_with_spin_orbit_eV": 1.01, "magnetic_order": "none"}, "notes_on_the_results": {"notes": ["With 2% less and more volume (steps of 0.02 in ln V), and the shape and atoms relaxed, the pressure changes by +0.99 and −0.90 GPa, which is a bulk modulus of 47.3 GPa. Each 1% of volume changes a by 0.34%, b by 0.39% and c by 0.26%.", "The r²SCAN+rVV10 gap changes by −24 meV when squeezed and by +21 meV when stretched, so dE/d ln V is 1.12 eV and dE/dP is −23.7 meV per GPa.", "The least direct gap changes by −13 meV when squeezed and by +9 meV when stretched, so its dE/d ln V is 0.56 eV and its dE/dP is −11.7 meV per GPa.", "Its elastic constants didn't settle whether the structure is mechanically stable, and these results are for it with its symmetry kept.", "A slope of under 1 eV in the volume is within the method's error, so even its sign is unsure."]}, "run_times": {"this_property": ["r²SCAN+rVV10 relaxation in a fixed cell, 6 runs (12 atoms, 120 k-points): from 6 s (1 step) to 23 s (4 steps) on 16 vCPUs, summing to 85 s.", "r²SCAN+rVV10 single point with band energies, 3 runs (12 atoms, bands at 54 k-points): from 6 s to 16 s (both of those: 45 k-points) on 16 vCPUs, summing to 35 s.", "Together these used 32 vCPU-minutes."]}}